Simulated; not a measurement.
{"formula": "Sr2Pt3AgSb4", "space_group": "P-4m2", "property": "plasma frequency and Fermi velocity", "method": {"name": "r²SCAN", "program": "The DFT code and BoltzTraP2 26.3.1", "known_error": "In our tests on 28 metals, its plasma frequencies missed the measured ones by 13% in the median and were mostly too high, most of all in the magnets Fe and FeSn, at 1.7 and 2.6 times the measured."}, "notes": ["BoltzTraP2 interpolated the bands from 1440 irreducible k-points. The sums over the Fermi surface are at 300 K, without spin–orbit coupling. The plasma frequency is Drude's, unscreened. All electrons are taken to have one mean free path λ, which isn't calculated. Correlations that make electrons heavier are left out."], "values": {"plasma_frequency_eV": 4.02, "rms_fermi_velocity_1e5_m_per_s": 6.89, "resistivity_times_mean_free_path_1e-16_ohm_m2": 22.6, "lowest_plasma_frequency_eV": 3.22, "highest_plasma_frequency_eV": 4.37, "resistivity_times_mean_free_path_along_best_axis_1e-16_ohm_m2": 19.1, "resistivity_times_mean_free_path_along_worst_axis_1e-16_ohm_m2": 35.1}, "structure": {"cell": {"a": 4.691, "c": 10.862}, "sites": [["Sr", "2g", 0, 0.5, 0.2438], ["Pt", "1a", 0, 0, 0], ["Pt", "2g", 0, 0.5, 0.621], ["Ag", "1b", 0.5, 0.5, 0], ["Sb", "1c", 0.5, 0.5, 0.5], ["Sb", "1d", 0, 0, 0.5], ["Sb", "2g", 0, 0.5, 0.8641]], "relaxed_in": "r²SCAN", "starting_structure": "a calculated one from the Alexandria database"}, "ground_state": {"method": "r²SCAN", "program": "dft", "energy_above_hull_meV_per_atom": 34, "magnetic_order": "none"}, "notes_on_the_results": {"notes": ["The plasma frequency is 4.37 eV in the ab plane and 3.22 along c, with a root mean square of 4.02. On their own k-mesh, these sums have 0.31 states per eV and atom at the Fermi level.", "The resistivity times λ is 19.1 × 10⁻¹⁶ Ω m² in the ab plane and 35.1 along c, with a harmonic mean of 22.6."]}, "run_times": {"this_property": ["r²SCAN single point with band energies (10 atoms, 196 k-points, bands at 40 k-points): 34 s on 4 vCPUs (AMD EPYC).", "r²SCAN single point with band energies, 9 runs (10 atoms, 196 k-points): from 15 s (bands at 98 k-points) to 43 s (bands at 320 k-points) on 16 vCPUs (AMD EPYC), summing to 5.1 min.", "BoltzTraP2, band interpolation and Boltzmann transport, 5 runs (10 atoms, 5 bands): from 6 s (40 irreducible k-points) to 16 s (1,440 irreducible k-points) on 4 vCPUs (AMD EPYC), summing to 40 s.", "Together these used 86 vCPU-minutes."]}}